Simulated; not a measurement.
{"formula": "YTiTaO6", "space_group": "P-31c", "property": "dielectric response", "method": {"name": "r²SCAN perturbation theory, at 0 K", "program": "dft"}, "notes": ["The indices and the reflectance, at normal incidence, hold well below the gap and above the vibrations, and the polarisability is by Clausius and Mossotti's relation. A single permittivity is a mean over directions, and the single index and the reflectance follow from the mean electronic permittivity. The principal indices are listed lowest first, and the birefringence is their spread.", "Tensors have x along a and y in the plane of a and b, and a Born tensor is that of the atom at its site's listed position, with a row for each direction of the field.", "The listed frequencies are harmonic, at Γ and transverse, with each degenerate set given once, and a negative one is imaginary. Stability away from Γ wasn't calculated.", "The values leave out spin–orbit coupling.", "The remaining notes are on the crystal's structure and ground state.", "In a wide-gap oxide of Ti, V, Nb, Ta, Mo or W, the gap in r²SCAN is typically 0 to 15% below the measured edge of absorption, by our tests."], "structure": {"cell": {"a": 5.166, "c": 9.679}, "sites": [["Y", "2b", 0, 0, 0], ["Ti", "2c", "1/3", "2/3", 0.25], ["Ta", "2d", "2/3", "1/3", 0.25], ["O", "12i", 0.0032, 0.3621, 0.1395]], "relaxed_in": "r²SCAN", "starting_structure": "a calculated one from the Alexandria database"}, "values": {"static_permittivity": null, "electronic_permittivity": 4.63, "ionic_permittivity": null, "refractive_index": 2.15, "principal_refractive_indices": [1.966, 2.239, 2.239], "birefringence": 0.273, "reflectance_below_the_gap": 0.134, "electronic_polarisability_Å3_per_formula_unit": 14.6, "static_permittivity_tensor": null, "electronic_permittivity_tensor": [[5.01, 0, 0], [0, 5.01, 0], [0, 0, 3.86]], "born_charges_e": [{"site": "Y", "mean": 4.51, "tensor": [[4.23, 0, 0], [0, 4.23, 0], [0, 0, 5.09]]}, {"site": "Ti", "mean": 5.28, "tensor": [[6.26, 0, 0], [0, 6.26, 0], [0, 0, 3.33]]}, {"site": "Ta", "mean": 6.32, "tensor": [[7.48, 0, 0], [0, 7.48, 0], [0, 0, 4.01]]}, {"site": "O", "mean": -2.69, "tensor": [[-3.42, -0.64, 0.55], [-0.63, -2.57, -0.85], [0.56, -0.84, -2.07]]}], "infrared_active_frequencies_cm-1": [-8, 135, 167, 170, 200, 232, 295, 361, 397, 437, 455, 521, 543, 596], "permittivity_that_each_adds": null, "other_optical_frequencies_cm-1": [-32, 97, 144, 234, 234, 258, 324, 329, 364, 365, 432, 443, 463, 556, 619, 668, 671, 723, 758, 759], "highest_polar_longitudinal_frequency_cm-1": 742}, "ground_state": {"method": "r²SCAN", "program": "dft", "energy_above_hull_meV_per_atom": 34, "magnetic_order": "none"}, "notes_on_the_results": {"notes": ["The static permittivity is too unsure to count as a result. A vibration at Γ is imaginary, at 32i cm⁻¹, so in r²SCAN the crystal would distort, unless zero-point motion or heat holds it. The ions' response holds only at a minimum. Moving the atoms along the vibration at 32i cm⁻¹ would lower the space group to P-3. From the electrons and the real vibrations alone, the static permittivity would be 42.4 in the plane of a and b and 15.1 along c, with a mean of 33.3.", "The lowest optical vibration's kinetic energy is 69% Ta and 31% Ti, and the highest one's 100% O.", "The structure's symmetry forbids piezoelectricity.", "The remaining notes are on the crystal's structure and ground state.", "The crystal lies 34 meV per atom above another structure of this formula, one built by analogy with a form of HoTiTaO₆, in space group P2_1/c."], "on_the_method": {"known_error": "In our tests against measurements, in r²SCAN, electronic permittivities under 5, in transition metals' compounds, were typically 10% off (4 crystals)."}}, "run_times": {"this_property": ["r²SCAN DFPT Γ-point phonons, permittivity and Born charges with their ground state (18 atoms, 48 k-points, further k-points of its own for the field's response): 45 s on 16 vCPUs (Intel Xeon).", "r²SCAN DFPT Γ-point phonons with their ground state (18 atoms, 196 k-points): 2.0 min on 16 vCPUs (Intel Xeon).", "Together these used 45 vCPU-minutes."]}}